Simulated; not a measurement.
{"formula": "CuMnInTe3", "space_group": "Cm", "property": "infrared spectrum", "method": {"name": "r²SCAN+rVV10, from the harmonic vibrations at Γ and the Born charges, with those charges from Berry phases, and with the electronic permittivity in PBEsol+U (U = 3.9 eV on Mn)", "program": "dft", "known_error": "In our tests of r²SCAN on 200 measured infrared and Raman lines of 41 crystals, half of the frequencies were within 1.6% and nine in ten within 7%, soft ones worst, but no intensity was compared with a measurement; none of those tests was on a magnet."}, "notes": ["By symmetry, the optical modes are 10A′ + 5A″, seen in both Raman and infrared spectra.", "Only a few kinds of bond are examined in naming a mode's motion, so it may also stretch others.", "The magnetic order has less symmetry than the atoms, and the modes are averaged over its domains, so any splitting that it causes is left out.", "The lines are at their harmonic, transverse frequencies. Stability away from Γ wasn't calculated. Intensities are areas, averaged over directions and for a mole of the formula as it's written. A relative one has the largest as 100. Brackets give the direction of the field that is absorbed. Only the main shares of the kinetic energy are given.", "The values leave out spin–orbit coupling.", "The remaining notes are on the crystal's structure and ground state.", "Without a U, the gap in r²SCAN+rVV10 of a compound with moments on an open d shell can be several times too narrow.", "r²SCAN+rVV10 can choose the wrong magnetic order, or give one to a crystal that really has none."], "caution": "Some of these results are doubtful; see the notes after them.", "structure": {"cell": {"a": 14.604, "b": 4.397, "c": 6.221, "beta": 115.18}, "sites": [["Cu", "2a", 0, 0, 0], ["Mn", "2a", 0.3388, 0, 0.3271], ["In", "2a", 0.6647, 0, 0.6404], ["Te", "2a", 0.161, 0, 0.924], ["Te", "2a", 0.4959, 0, 0.2074], ["Te", "2a", 0.8464, 0, 0.5891]], "relaxed_in": "r²SCAN+rVV10", "starting_structure": "a calculated one from the Materials Project"}, "values": {"infrared_active_lines": 15, "strongest_line_cm-1": 179, "its_intensity_km_per_mol": 109, "total_intensity_km_per_mol": 621, "highest_polar_longitudinal_frequency_cm-1": 209, "lines": [{"frequency_cm-1": 44, "symmetry": "A″ (∥ b)", "relative_intensity": 0, "raman_active": true, "kinetic_energy": "Te 60%, Cu 26%"}, {"frequency_cm-1": 46, "symmetry": "A″ (∥ b)", "relative_intensity": 4, "raman_active": true, "kinetic_energy": "Te 53%, In 31%"}, {"frequency_cm-1": 66, "symmetry": "A′ (⊥ b)", "relative_intensity": 3, "raman_active": true, "kinetic_energy": "Te 50%, In 24%"}, {"frequency_cm-1": 70, "symmetry": "A′ (⊥ b)", "relative_intensity": 3, "raman_active": true, "kinetic_energy": "Te 51%, Cu 21%, In 18%"}, {"frequency_cm-1": 118, "symmetry": "A′ (⊥ b)", "relative_intensity": 1, "raman_active": true, "kinetic_energy": "Te 86%"}, {"frequency_cm-1": 126, "symmetry": "A′ (⊥ b)", "relative_intensity": 3, "raman_active": true, "kinetic_energy": "Te 77%"}, {"frequency_cm-1": 141, "symmetry": "A′ (⊥ b)", "relative_intensity": 3, "raman_active": true, "kinetic_energy": "Cu 53%, Te 31%", "motion": "stretches Cu–Te"}, {"frequency_cm-1": 147, "symmetry": "A′ (⊥ b)", "relative_intensity": 16, "raman_active": true, "kinetic_energy": "Cu 60%, Te 31%", "motion": "stretches Cu–Te"}, {"frequency_cm-1": 151, "symmetry": "A″ (∥ b)", "relative_intensity": 92, "raman_active": true, "kinetic_energy": "Te 54%, In 46%"}, {"frequency_cm-1": 171, "symmetry": "A′ (⊥ b)", "relative_intensity": 91, "raman_active": true, "kinetic_energy": "In 46%, Te 46%"}, {"frequency_cm-1": 177, "symmetry": "A″ (∥ b)", "relative_intensity": 13, "raman_active": true, "kinetic_energy": "Cu 62%, Te 38%", "motion": "stretches Cu–Te"}, {"frequency_cm-1": 179, "symmetry": "A′ (⊥ b)", "relative_intensity": 100, "raman_active": true, "kinetic_energy": "In 50%, Te 45%"}, {"frequency_cm-1": 188, "symmetry": "A′ (⊥ b)", "relative_intensity": 71, "raman_active": true, "kinetic_energy": "Mn 66%, Te 32%", "motion": "stretches Mn–Te"}, {"frequency_cm-1": 192, "symmetry": "A″ (∥ b)", "relative_intensity": 81, "raman_active": true, "kinetic_energy": "Mn 68%, Te 32%", "motion": "stretches Mn–Te"}, {"frequency_cm-1": 202, "symmetry": "A′ (⊥ b)", "relative_intensity": 87, "raman_active": true, "kinetic_energy": "Mn 70%, Te 29%", "motion": "stretches Mn–Te"}]}, "ground_state": {"method": "r²SCAN+rVV10", "program": "dft", "energy_above_hull_meV_per_atom": 24, "magnetic_order": "antiferromagnetic"}, "notes_on_the_results": {"notes": ["HSE06 gave no electronic permittivity. The response to a field didn't converge with the k-points of our usual mesh, and no finer one was run. So PBEsol stood in for HSE06, with a U of 3.9 eV on Mn. In our tests PBEsol+U's value was 8 to 34% above HSE06's in seven magnets, and 81% in one with a narrow gap, so it doesn't compare well with another crystal's in HSE06.", "The second strongest line, at 151 cm⁻¹, is 92% as strong as the strongest, so a small error could make them change places.", "The Born charges, as means over directions and each element's atoms, are 0.81 for Cu, 1.78 for Mn, 2.71 for In and −1.77 for Te. A line's dipole needn't follow from the mean Born charges, since their principal values run from −2.33 to −1.04 for Te."]}, "run_times": {"this_property": ["r²SCAN+rVV10 finite-difference Γ-point phonons with their ground state (12 atoms, 64 k-points, spin-polarised): 5.9 min on 16 vCPUs (AMD EPYC).", "r²SCAN+rVV10 single point with Berry-phase polarisation, 37 runs (12 atoms, 150 k-points, spin-polarised): 25 s to 2.0 min each on 16 vCPUs, summing to 33 min.", "HSE06 single point (12 atoms, 24 k-points, spin-polarised): 39 s on 16 vCPUs (AMD EPYC).", "HSE06 DFPT permittivity and Born charges with their ground state (12 atoms, 24 k-points, spin-polarised): 33 min on 32 vCPUs (AMD EPYC).", "PBEsol+U single point (12 atoms, 36 k-points, spin-polarised): 22 s on 4 vCPUs (AMD EPYC).", "PBEsol+U single point (12 atoms, 120 k-points, spin-polarised): 11 s on 16 vCPUs (AMD EPYC).", "PBEsol+U single point with band energies, 2 runs (12 atoms, 120 k-points, spin-polarised): 19 s (bands at 7 k-points) and 54 s (bands at 217 k-points) on 16 vCPUs (AMD EPYC).", "PBEsol+U DFPT permittivity and Born charges with their ground state (12 atoms, 120 k-points, further k-points of its own for the field's response, spin-polarised): 7.5 min on 16 vCPUs (AMD EPYC).", "Together these used 31 vCPU-hours."]}}